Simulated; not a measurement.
{"formula": "Pt8Al21", "space_group": "I4_1/a", "property": "Bader charges", "method": {"name": "r²SCAN, with Bader's analysis of the density", "program": "our DFT code", "known_error": "In our tests on over 100 crystals, our DFT code's and VASP's mean charges of an element differed by 0.01 e in the median, and by about 0.3 e at most, in perchlorates, where our DFT code's match a calculation with all the electrons."}, "notes": ["Sites are numbered by element in the order of the structure's list, and are given only where an element's atoms differ by 0.05 e or more.", "A Bader charge is not an oxidation state: in a salt it's usually smaller, and in an alloy it also counts how the atoms share the space.", "Our own script averages the atoms' charges, and gives any maximum of the density on a bond between two like atoms of a non-metal or metalloid to those atoms.", "Electrons between the atoms, as in an electride, count as an atom's unless the density has a maximum there.", "The values leave out spin–orbit coupling."], "values": {"mean_charges_e": {"Pt": -4.55, "Al": 1.73}, "charges_of_unlike_sites_e": {"Pt1": -4.48, "Pt2": -4.61, "Al1": 1.89, "Al2": 1.93, "Al3": 1.2, "Al4": 1.71, "Al5": 1.92, "Al6": 1.85}, "mean_basin_volumes_Å3": {"Pt": 36.3, "Al": 7.6}}, "structure": {"origin_choice": 2, "cell": {"a": 12.962, "c": 10.685}, "sites": [["Pt", "16f", 0.093, 0.119, 0.9703], ["Pt", "16f", 0.0984, 0.4648, 0.6672], ["Al", "4a", 0, 0.25, 0.125], ["Al", "16f", 0.0095, 0.4682, 0.1458], ["Al", "16f", 0.0532, 0.1599, 0.7241], ["Al", "16f", 0.0683, 0.1579, 0.3537], ["Al", "16f", 0.0884, 0.4981, 0.427], ["Al", "16f", 0.2093, 0.0306, 0.1501]], "relaxed_in": "r²SCAN", "starting_structure": "a calculated one from the Materials Project"}, "ground_state": {"method": "r²SCAN", "program": "our DFT code", "energy_above_hull_meV_per_atom": 0, "magnetic_order": "none"}, "run_times": {"this_property": ["Our DFT code, r²SCAN single point with Bader charges (58 atoms, 96 k-points): 74 s on 16 vCPUs (AMD EPYC)."]}}